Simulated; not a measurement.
{"formula": "ZrSi2", "space_group": "Cmcm", "property": "the elastic constants, and the bulk, shear and Young's moduli, in a hybrid", "method": {"name": "small strains in a hybrid, starting from the crystal as relaxed in r²SCAN0", "program": "dft", "run_in": "r²SCAN0", "as_run": ["The DFT code strained the relaxed crystal in r²SCAN0. Its stresses are corrected for a coarse k-mesh by runs of r²SCAN. r²SCAN has next to no gap there, so that correction is rough. With unscreened exchange a metal's shear constants may be further off. In our tests of HSE06 on six metals, a third fewer k-points along each axis of the coarse mesh moved the bulk modulus by up to 1% and the shear modulus by up to 17%."], "by_quantity": ["elastic constant C₁₁, elastic constant C₁₂, elastic constant C₁₃, elastic constant C₃₃, elastic constant C₄₄, elastic constant C₆₆, isotropic Poisson's ratio, isotropic shear modulus, isotropic Young's modulus: r²SCAN0; perhaps far from converged in the k-mesh"], "in_general": "The crystal is strained slightly along each independent direction, in the hybrid that relaxed it and its own magnetic order. Each cell's atoms are relaxed on a coarse k-mesh, and r²SCAN's change of stress on a fine one corrects for that, except in a magnetic or correlated insulator, or where a strain nearly closes r²SCAN's gap. The moduli are Hill's means at 0 K. The DFT code relaxes the crystal and each strained cell's atoms, and gives the stresses. Our own scripts combine them and fit the constants.", "caveats": ["A hybrid's shear constants of a metal may be far from converged on this k-mesh, and any instability may be the mesh's. In one test in PBE0, C₁₁ − C₁₂ ran from −29 to +86 GPa over five meshes.", "Those differ slightly, which adds to the error of any difference between the runs, and can by itself fail a check."]}, "values": {"bulk_modulus_in_GPa": 140, "shear_modulus_in_GPa": 111, "Young's_modulus_in_GPa": 263}, "structure": {"cell": {"a": 3.678, "b": 14.775, "c": 3.644}, "sites": [["Zr", "4c", 0, 0.106, 0.25], ["Si", "4c", 0, 0.4478, 0.25], ["Si", "4c", 0, 0.7495, 0.25]], "relaxed_in": "r²SCAN0", "starting_structure": "a measured one from the Crystallography Open Database"}, "notes_on_the_results": {"notes": ["The DFT code strained the relaxed crystal in r²SCAN0. Its stresses are corrected for a coarse k-mesh by runs of r²SCAN. r²SCAN has next to no gap there, so that correction is rough. With unscreened exchange a metal's shear constants may be further off. In our tests of HSE06 on six metals, a third fewer k-points along each axis of the coarse mesh moved the bulk modulus by up to 1% and the shear modulus by up to 17%.", "Elastic constants in GPa (atoms relaxed under strains of about 2%, x along a and y in the plane of a and b): C₁₁ = 263, C₁₂ = 84.1, C₁₃ = 97.5, C₂₂ = 213, C₂₃ = 58.7, C₃₃ = 331, C₄₄ = 119, C₅₅ = 132, C₆₆ = 125.", "A polycrystal, by Hill's mean: bulk modulus 140 GPa, shear modulus 111 GPa, Young's modulus 263 GPa, Poisson's ratio 0.19.", "Held at the hybrid's lattice and not its own, and with its atoms relaxed, r²SCAN gives a bulk modulus of 139 GPa and a shear modulus of 105 GPa."]}, "run_times": {"this_calculation": ["r²SCAN relaxation in a fixed cell for the elastic constants, 7 runs (6 atoms, 6,156 k-points): from 41 s (4 steps) to 3.1 min (5 steps) on 16 vCPUs, summing to 14 min.", "r²SCAN0 relaxation in a fixed cell for the elastic constants, 6 runs (6 atoms, 189 k-points): from 92 s (3 steps) to 6.8 min (4 steps) on 16 vCPUs, summing to 21 min.", "r²SCAN single point for the elastic constants, 6 runs (6 atoms, 189 k-points): 5 to 6 s each on 4 vCPUs (AMD EPYC), summing to 32 s.", "r²SCAN single point for the elastic constants, 6 runs (6 atoms, 6,156 k-points): 15 to 41 s each on 16 vCPUs, summing to 2.6 min.", "Together these used 9.9 vCPU-hours."]}}